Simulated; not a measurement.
{"formula": "CeYb3S6", "space_group": "P2_1/m", "property": "dielectric response", "method": {"name": "PBEsol+U (U = 4 eV on Ce and 5.4 eV on Yb) perturbation theory, at 0 K", "program": "dft", "known_error": "In our tests of PBEsol on magnetic insulators, nearly all with a U, the electronic permittivity was typically 17% above the measured one (17 crystals, whose mean errors ran from 5 to 40%), and the static one typically 15% off, mostly too high, and at worst by about 43% (19, many measured at room temperature)."}, "notes": ["HSE06, or a U, can also open a gap in a crystal that is really a metal, and an insulator's response then doesn't apply to it.", "The remaining notes are on the crystal's structure and ground state.", "r²SCAN leaves the 4f electron of trivalent Ce at the Fermi level, which can make an insulator a metal. A partly filled 4f shell has several states in r²SCAN, and a calculation can end in one that is up to 0.1 eV per atom above the lowest. r²SCAN binds trivalent Yb too weakly, by about 0.6 eV for each Yb atom beyond its usual error, and divalent YbCl₂ by 0.4, in our tests against measurement. It also puts Yb's filled 4f levels too high, which narrows the gap of a compound of divalent Yb or closes it.", "r²SCAN+rVV10 can give a metal moments that are too large, or that the real one lacks, and can choose the wrong order."], "caution": "Some of these results are doubtful; see the notes after them.", "values": {"static_permittivity": null, "electronic_permittivity": null, "ionic_permittivity": null, "refractive_index": null, "principal_refractive_indices": null, "birefringence": null, "reflectance_below_the_gap": null, "electronic_polarisability_Å3_per_formula_unit": null, "static_permittivity_tensor": null, "electronic_permittivity_tensor": null, "born_charges_e": null, "infrared_active_frequencies_cm-1": null, "permittivity_that_each_adds": null, "other_optical_frequencies_cm-1": null, "highest_polar_longitudinal_frequency_cm-1": null}, "structure": {"cell": {"a": 11.171, "b": 3.939, "c": 10.859, "beta": 108.98}, "sites": [["Ce", "2e", 0.1972, 0.25, 0.051], ["Yb", "2e", 0, 0.25, 0.6773], ["Yb", "2e", 0.3355, 0.25, 0.443], ["Yb", "2e", 0.5866, 0.25, 0.1622], ["S", "2e", 0.1134, 0.25, 0.4795], ["S", "2e", 0.2495, 0.25, 0.8107], ["S", "2e", 0.5571, 0.25, 0.3932], ["S", "2e", 0.5975, 0.25, 0.9185], ["S", "2e", 0.7756, 0.25, 0.7416], ["S", "2e", 0.9605, 0.25, 0.111]], "relaxed_in": "r²SCAN+rVV10", "starting_structure": "a calculated one from the Materials Project"}, "ground_state": {"method": "r²SCAN+rVV10", "program": "dft", "energy_above_hull_meV_per_atom": 24, "magnetic_order": "ferrimagnetic", "kind_of_order_is_decided_in_this_method": false}, "notes_on_the_results": {"notes": ["No permittivity is given. In r²SCAN+rVV10 the gap is under 0.3 eV, so the crystal was relaxed again in PBEsol+U, with a U of 4 eV on Ce and 5.4 eV on Yb. These results are for that crystal, and the structure that is given is the one from which it began. The new cell is 0.7% smaller. In PBEsol+U the crystal has no gap, so it screens a steady field completely.", "The crystal has no gap in r²SCAN+rVV10, and a separate run found one of 1.17 eV in HSE06. That gap is without spin–orbit coupling, which could narrow or close it.", "The remaining notes are on the crystal's structure and ground state.", "The crystal's relaxation moved far from the starting structure.", "The magnetic order is undecided, since the runs disagree on how the lowest states rank.", "With an open 4f shell on Yb, the crystal may really have a gap: in our tests r²SCAN left none in NaYbS₂, to which HSE06 gave 2.2 eV."]}, "run_times": {"this_property": ["PBEsol+U single point, with its SCF unconverged, 2 runs (20 atoms, 24 k-points, spin-polarised): 1.9 to 2.5 min each on 4 vCPUs (AMD EPYC).", "PBEsol+U single point, with its SCF unconverged (20 atoms, 210 k-points, spin-polarised): 6.2 min on 16 vCPUs (Intel Xeon).", "PBEsol+U single point, 2 runs (20 atoms, 24 k-points, spin-polarised): 2.9 to 9.1 min each on 16 vCPUs.", "PBEsol+U single point (20 atoms, 210 k-points, spin-polarised): 10 min on 32 vCPUs (AMD EPYC).", "PBEsol+U single point, 2 runs (20 atoms, 16 k-points, spin-polarised, light settings): 3.3 to 4.8 min each on 4 vCPUs (AMD EPYC).", "PBEsol+U search for the lowest filling of the orbitals, 2 runs (20 atoms, 8 k-points, spin-polarised, light settings): 3.5 to 3.9 min each on 4 vCPUs (AMD EPYC).", "PBEsol+U relaxation, with its SCF unconverged (20 atoms, 90 k-points, spin-polarised, 1 step): 3.1 min on 16 vCPUs (AMD EPYC).", "PBEsol+U relaxation (20 atoms, 90 k-points, spin-polarised, 8 steps): 29 min on 16 vCPUs (AMD EPYC).", "PBEsol+U single point with band energies, with its SCF unconverged (20 atoms, 210 k-points, bands at 164 k-points, spin-polarised): 13 min on 16 vCPUs (Intel Xeon).", "PBEsol+U single point with band energies (20 atoms, 210 k-points, bands at 164 k-points, spin-polarised): 9.0 min on 16 vCPUs (Intel Xeon).", "Together these used 26 vCPU-hours."]}}